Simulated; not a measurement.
{"formula": "BaCuCrS3", "space_group": "Cmcm", "property": "band gap and magnetic moments under pressure", "method": {"name": "r²SCAN, from cells of slightly less and more volume with the shape and atoms relaxed, at 0 K", "program": "dft", "known_error": "In our tests of r²SCAN on nine mostly stiff crystals without moments, the gap's dE/d ln V was on average 1.0 eV from the measured one and its dE/dP 7 meV per GPa, though a soft crystal's error per GPa can be many times that, and those tests say nothing of a magnet's slopes."}, "notes": ["The remaining notes are on the crystal's structure and ground state.", "r²SCAN can choose the wrong magnetic order, or give one to a crystal that really has none."], "caution": "The crystal's structure or ground state is in some doubt; see the notes after the results.", "values": {"gap_slope_with_pressure_meV_per_GPa": 28.3, "gap_slope_with_log_volume_eV": -1.93, "least_direct_gap_slope_with_log_volume_eV": -1.66, "log_moment_slope_with_log_volume": 0.43, "hydrostatic_bulk_modulus_GPa": 68.2}, "structure": {"cell": {"a": 3.823, "b": 13.205, "c": 9.531}, "sites": [["Ba", "4c", 0, 0.2518, 0.25], ["Cu", "4c", 0, 0.5327, 0.25], ["Cr", "4a", 0, 0, 0], ["S", "4c", 0, 0.9387, 0.25], ["S", "8f", 0, 0.3799, 0.5446]], "relaxed_in": "r²SCAN", "starting_structure": "a calculated one from the Alexandria database"}, "ground_state": {"method": "r²SCAN", "program": "dft", "energy_above_hull_meV_per_atom": 21, "band_gap_eV": 0.26, "magnetic_order": "ferromagnetic"}, "notes_on_the_results": {"notes": ["With 1% less and more volume (steps of 0.01 in ln V), and the shape and atoms relaxed, in the same magnetic order, the pressure changes by +0.69 and −0.67 GPa, which is a bulk modulus of 68.2 GPa. Each 1% of volume changes a by 0.29%, b by 0.39% and c by 0.32%.", "The r²SCAN gap changes by +19 meV when squeezed and by −19 meV when stretched, so dE/d ln V is −1.93 eV and dE/dP is 28.3 meV per GPa.", "The least direct gap changes by +17 meV when squeezed and by −17 meV when stretched, so its dE/d ln V is −1.66 eV and its dE/dP is 24.3 meV per GPa.", "The integral of the spin density's size, which is 0.60 μB per atom, changes by −0.42% when squeezed and by +0.43% when stretched, so d ln m/d ln V is 0.43. The net moment doesn't change.", "The remaining notes are on the crystal's structure and ground state.", "Calculated moments can open a gap as narrow as this crystal's in one that is really a metal, as r²SCAN's do in TaSe₂, though a real gap may also be wider."]}, "run_times": {"this_property": ["r²SCAN relaxation in a fixed cell, 6 runs (12 atoms, 160 k-points, spin-polarised): from 14 s (1 step) to 23 s (4 steps) on 16 vCPUs (AMD EPYC), summing to 1.9 min.", "r²SCAN single point with band energies, 3 runs (12 atoms, 160 k-points, bands at 120 k-points, spin-polarised): 19 to 22 s each on 16 vCPUs (AMD EPYC), summing to 62 s.", "Together these used 47 vCPU-minutes."]}}